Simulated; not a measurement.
{"formula": "Y5O4F7", "space_group": "Aea2", "property": "refractive index and optical absorption", "method": {"name": "r²SCAN by independent particles, moved to HSE06's gap, without excitons, local fields, phonons or spin–orbit coupling", "program": "dft", "known_error": "In our tests on 54 crystals with direct gaps over 1.2 eV, it missed the refractive index measured below the gap by 3% on average, while Abbe numbers were about a quarter too high, and absorption near the edge was often only half the measured."}, "notes": ["The onsets share the error of HSE06's gap. In our tests on 19 crystals other than halides to which it gave over 6 eV, HSE06 missed the measured gap, mostly an edge of absorption, by 0.65 eV on average, and was usually too narrow.", "The remaining notes are on the crystal's structure and ground state.", "The gap in r²SCAN is typically 20 to 30% too narrow, by our tests."], "structure": {"cell": {"a": 10.83, "b": 27.65, "c": 5.541}, "sites": [["Y", "8b", 0.1032, 0.0497, 0], ["Y", "8b", 0.1036, 0.3525, 0.4427], ["Y", "8b", 0.1045, 0.4506, 0.9937], ["Y", "8b", 0.1081, 0.1483, 0.4708], ["Y", "8b", 0.1122, 0.2486, 0.0206], ["O", "4a", 0, 0, 0.2587], ["O", "4a", 0, 0, 0.7585], ["O", "8b", 0.0127, 0.3972, 0.7192], ["O", "8b", 0.0138, 0.1002, 0.7165], ["O", "8b", 0.0172, 0.2025, 0.741], ["F", "8b", 0.0263, 0.2999, 0.7418], ["F", "8b", 0.192, 0.2436, 0.3946], ["F", "8b", 0.1962, 0.1704, 0.0976], ["F", "8b", 0.2123, 0.3234, 0.0915], ["F", "8b", 0.2292, 0.4113, 0.3172], ["F", "8b", 0.2274, 0.0866, 0.339], ["F", "8b", 0.2476, -0.0011, 0.1542]], "relaxed_in": "r²SCAN", "starting_structure": "a calculated one from the Materials Project"}, "values": {"refractive_index_at_long_wavelengths": 1.72, "electronic_permittivity": 2.96, "refractive_index_at_589_nm": 1.74, "refractive_index_at_589_nm_by_polarisation": {"along a": 1.72, "along b": 1.75, "along c": 1.75}, "birefringence_at_long_wavelengths": 0.033, "birefringence_at_589_nm": 0.035, "abbe_number": 63, "onset_of_direct_absorption_at_1_per_μm_eV": 7.42, "onset_above_band_gap_eV": 0.44, "onset_of_direct_absorption_at_10_per_μm_eV": 7.67, "direct_absorption_at_589_nm_per_μm": 0, "efficiency_of_an_ideal_solar_cell_0.5_μm_thick_by_direct_absorption_percent": 0.0}, "ground_state": {"method": "r²SCAN", "program": "dft", "energy_above_hull_meV_per_atom": 13, "magnetic_order": "none"}, "notes_on_the_results": {"notes": ["Every transition is moved up by 1.04 eV, which makes the least direct gap 6.98 eV, as in HSE06. That is also its band gap.", "The transition across r²SCAN's least direct gap, at Γ, is forbidden or nearly so: its Kane energy 2|p|²/m is under 0.01 eV. The first transition at that point whose mean Kane energy is 1 eV or more lies 0.71 eV higher.", "Direct absorption that is under 1 per μm, but can still matter in a thick piece, begins at the least direct gap of 6.98 eV.", "Some polarisation reaches 1 per μm at 7.30 eV, and at 7.82 eV all of them do, a spread of 0.52 eV. By axis, it is first reached at 7.82 eV along a, 7.42 eV along b and 7.30 eV along c.", "Up to 14 eV, the mean ε₂, smoothed by 0.1 eV, has a peak of 5.2 at 11.6 eV."]}, "run_times": {"this_property": ["HSE06 single point with band energies (64 atoms, 10 k-points, bands at 5 k-points): 60 s on 32 vCPUs (AMD EPYC).", "r²SCAN single point with independent-particle optics (64 atoms, 20 k-points, 10-point k-mesh for the optics, 549 bands, k·p interpolation between the k-points): 3.2 min on 16 vCPUs (Intel Xeon).", "r²SCAN single point with independent-particle optics (64 atoms, 20 k-points, 1 k-point for the optics, 226 empty bands): 76 s on 16 vCPUs (AMD EPYC).", "Together these used 1.7 vCPU-hours."]}}